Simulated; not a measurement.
{"formula": "Ti4VPd", "space_group": "C2/m", "property": "magnetic ground state among collinear orders", "method": {"name": "r²SCAN", "program": "dft", "known_error": "On metals of V to Ni other than oxides and halides in our tests, it told rightly whether a magnet has a net moment or is an antiferromagnet in 82 of 96, made strong magnets' net moments 14% too large on average, and gave moments to 13 of 22 that have no magnetic order. Its competing phases and elements may have used any of our builds. Put on one zero, their energies agreed within 0.13 meV per atom in nine of ten, but about one magnetic run in fifty ended in another state."}, "notes": ["The moments are spins alone, and a site's is that within a sphere whose radius is about 0.4 of its atom's shortest bond.", "A label such as Ti1 counts that element's sites, in the structure's order.", "Plain r²SCAN's moments in the antiferromagnetic metals that we tested were about right where the measured ones are large, but 1 to 2 μB too high where those are about 2 μB or less. Plain r²SCAN also gives moments, small or large, to many metals that have no magnetic order."], "caution": "Some of these results are doubtful; see the notes after them.", "structure": {"cell": {"a": 10.392, "b": 3.142, "c": 6.213, "beta": 107.44}, "sites": [["Ti", "4i", 0.335, 0, 0.1657], ["Ti", "4i", 0.3367, 0, 0.6699], ["V", "2a", 0, 0, 0], ["Pd", "2c", 0, 0, 0.5]], "relaxed_in": "r²SCAN", "starting_structure": "a calculated one from the Alexandria database"}, "values": {"magnetic_order": "antiferromagnetic", "kind_of_order_is_decided_in_this_method": true, "net_moment_μB_per_formula_unit": 0.0, "site_moments_μB": {"Ti1": [0.21, -0.21], "Ti2": [0.04, -0.04], "V": [2.17, -2.17]}, "list_of_orders": [{"order": "the ground state's order (spins opposed in all of the V–V pairs at 3.16 Å, half at 5.39 Å and all at 6.22 Å)", "energy_meV_per_magnetic_atom": -118}, {"order": "spins opposed in all of the V–V pairs at 3.16 Å, half at 5.39 Å and half at 6.22 Å", "energy_meV_per_magnetic_atom": -117}, {"order": "spins opposed in all of the V–V pairs at 3.16 Å, half at 5.39 Å and none at 6.22 Å", "energy_meV_per_magnetic_atom": -111}, {"order": "spins opposed in half of the V–V pairs at 3.16 Å, 3/4 at 5.39 Å and all at 6.22 Å", "energy_meV_per_magnetic_atom": -65}, {"order": "parallel spins", "energy_meV_per_magnetic_atom": 0}]}, "ground_state": {"method": "r²SCAN", "program": "dft", "energy_above_hull_meV_per_atom": 0}, "notes_on_the_results": {"notes": ["By their coarse meshes of k-points, the list's energies can be several meV off.", "Spins are opposed in all of the V–V pairs at 3.14 Å. The spins form alternating (1 1 −1) layers, 2.8 Å apart.", "This is the lowest state found from ten collinear starts. The list's distances and energies, per V, are from rougher runs with fewer k-points, on the structure relaxed from parallel spins. With the two compared states relaxed and with the full k-points, this state lies 131 meV per V below parallel spins. The list leaves out further states, from −43 up."]}}